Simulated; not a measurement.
{"formula": "LiErW2O8", "space_group": "P2/c", "property": "quasiparticle band gap", "method": {"name": "G₀W₀ from r²SCAN, without phonons or spin–orbit coupling, but for the values that name the coupling", "program": "our DFT code", "known_error": "In our tests on 47 oxides of early transition metals, G₀W₀ from r²SCAN was nearly always too wide: by 0.3 eV on average against ten band gaps, and by 1.2 against 37 edges of absorption. With Ti, V or Cr that is probably partly because our basis is incomplete."}, "notes": ["The 4f electrons of Er are held in the core, so this is the gap between the other bands, and any 4f level inside it is missed. There is no harder PAW file with that core, so every run has the usual one for Er.", "Spin–orbit coupling on W can narrow the gap by tenths of an eV or more where its p or d states form a band edge, above all a degenerate one.", "Excitons absorb light below this gap: by some tens of meV in a covalent semiconductor, by up to several tenths of an eV in an oxide, and by 1 to 4 eV where molecular ions or separate groups, such as NO₂⁻ or VO₄³⁻, hold them.", "Our DFT code gives the quasiparticle levels, and our own scripts extrapolate them in plane waves and k-points and interpolate them onto a denser mesh of k-points.", "Coordinates of k are in the reciprocal axes of the conventional cell.", "The remaining notes are on the crystal's structure and ground state.", "Er is calculated as trivalent, with its 4f electrons held in the core, so their moment and levels are left out. Its PAW file is pslibrary's, regenerated with an added f projector that was set by agreement with VASP.", "The ground state's values with spin–orbit coupling are our DFT code's without it, plus the changes that VASP finds in r²SCAN, since our DFT code can't add it with our PAW files that hold 4f electrons in the core."], "structure": {"cell": {"a": 4.97, "b": 5.845, "c": 10.838, "beta": 114.23}, "sites": [["Li", "2e", 0, 0.2657, 0.25], ["Er", "2f", 0.5, 0.6892, 0.25], ["W", "4g", 0.2657, 0.181, 0.0169], ["O", "4g", 0.1513, 0.1079, 0.5964], ["O", "4g", 0.2275, 0.3739, 0.1354], ["O", "4g", 0.2848, 0.3675, 0.89], ["O", "4g", 0.35, 0.089, 0.3869]], "relaxed_in": "r²SCAN", "starting_structure": "a calculated one from the Materials Project"}, "values": {"band_gap_eV": 5.66, "gap_type": "indirect", "valence_top_at": "zone-boundary point k = (0.5, 0, 0)", "conduction_bottom_at": "zone-boundary point k = (0, 0.5, 0)", "least_direct_gap_eV": 5.81, "least_direct_gap_at": "zone-boundary point k = (0, 0.5, 0)", "numerical_error_eV": 0.07, "quasiparticle_weight_at_valence_top": 0.76, "quasiparticle_weight_at_conduction_bottom": 0.8, "gap_between_the_same_states_in_r²SCAN_eV": 4.03, "gap_between_the_same_states_with_bare_exchange_eV": 14.2, "band_gap_with_spin_orbit_eV": 5.62, "least_direct_gap_with_spin_orbit_eV": 5.77}, "ground_state": {"method": "r²SCAN", "program": "our DFT code", "energy_above_hull_meV_per_atom": 0, "band_gap_eV": 4.03, "band_gap_with_spin_orbit_eV": 3.99, "magnetic_order_without_4f_moments": "none"}, "notes_on_the_results": {"notes": ["On 18 k-points, with the screening and the empty bands cut off at 100 eV, G₀W₀'s gap is an unconverged 5.53 eV. Extrapolating the mesh, from 8 and 18 points, changes that by −0.01 eV. Extrapolating the basis, by runs with harder PAW files and cutoffs of up to 260 eV on a coarser mesh, and by a remainder that is fitted to higher cutoffs in small cells, changes it by +0.14 eV. An edge lies between the mesh's points, where the correction is interpolated. The numerical error is about ±0.07 eV, mostly from the basis.", "The gap with spin–orbit coupling is G₀W₀'s, less the 0.04 eV that the coupling takes from the gap in VASP's r²SCAN on this structure. That is only an estimate. The least direct gap with it is estimated in the same way. The coupling can't be added in our DFT code, since our PAW files with 4f electrons in the core are only scalar-relativistic."]}, "run_times": {"this_property": ["Our DFT code, G₀W₀@r²SCAN quasiparticle energies with their ground state, 4 runs (24 atoms): from 36 s (2 k-points, 742 bands, 100 eV screening cutoff) to 1.8 min (2 k-points, 1,500 bands, 165 eV screening cutoff) on 4 vCPUs (Intel Xeon), summing to 4.3 min.", "Our DFT code, G₀W₀@r²SCAN quasiparticle energies with their ground state, 2 runs (24 atoms): 68 s (18 k-points, 742 bands, 100 eV screening cutoff) and 2.0 min (2 k-points, 2,851 bands, 260 eV screening cutoff) on 16 vCPUs.", "Our DFT code, r²SCAN single point with band energies (24 atoms, 36 k-points, bands at 7 k-points): 21 s on 4 vCPUs (Intel Xeon).", "Together these used 69 vCPU-minutes."]}}